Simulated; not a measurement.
{"formula": "Ti3Rh2In3", "space_group": "P-62m", "property": "surface energy and work function", "of": {"face": "(0 0 0 1)", "termination": "half a plane of Ti, with Rh2In3 at 1.53 Å beneath it as cut"}, "method": {"name": "r²SCAN on a slab", "program": "dft", "known_error": "In our r²SCAN tests, work functions were 0.2 eV too low on average and up to 0.7 (37 faces of 16 crystals), and five elements' mean surface energies within 21% of measurement; compounds' are untested."}, "notes": ["The surface stress is rough: in our test on one face of a metal, it went from 0.8 to 1.9 N/m with the mesh and the thickness.", "The cut leaves half of one plane on each side, and a face that ends in a whole plane can have very different values.", "The slab is bare and stoichiometric. A learned potential (PET-OMat) chose its cut and starting positions, from which r²SCAN relaxed it. A reconstruction may have been missed, and no other thickness was tried."], "values": {"surface_energy_J_per_m2": 1.71, "work_function_eV": 3.37, "tensile_surface_stress_averaged_over_directions_N_per_m": 0.6, "outer_atoms_move_out_from_slab_middle_A": {"Ti": -0.32}}, "structure": {"cell": {"a": 7.276, "c": 3.069}, "sites": [["Ti", "3f", 0.4189, 0, 0], ["Rh", "2d", "1/3", "2/3", 0.5], ["In", "3g", 0.7635, 0, 0.5]], "relaxed_in": "r²SCAN", "starting_structure": "a calculated one from the Materials Project", "slab": {"atoms": 64, "thickness_A": 12.3, "surface_cell": {"a": 7.28, "b": 12.6, "gamma": 90.0}}}, "ground_state": {"method": "r²SCAN", "program": "dft", "energy_above_hull_meV_per_atom": 0, "magnetic_order": "none"}, "notes_on_the_results": {"notes": ["The cut breaks 19.6 Ti–In (2.94 to 3.06 Å), 13.1 Ti–Rh (2.67 Å), 6.5 In–In (3.07 Å), 6.5 Ti–Ti (3.07 Å) and 4.4 Rh–Rh (3.07 Å) bonds per nm², for the two new faces together.", "Another cut of this face gives 1.76 J/m², as the mean of its two sides."]}, "run_times": {"this_property": ["The learned potential PET-OMat, first guess at the structure, which DFT may not use (8 atoms): 9 s on 4 vCPUs (Intel Xeon).", "The learned potential PET-OMat, screening and relaxations of candidate slabs, 3 runs (at most 112 atoms): from 39 s (1 face) to 3.2 min (8 faces) on 16 vCPUs (AMD EPYC), summing to 4.6 min.", "r²SCAN relaxation in a fixed cell, 3 runs (cell with vacuum): from 57 s (24 atoms, 36 k-points, 4 steps) to 2.8 min (32 atoms, 36 k-points, 5 steps) on 4 vCPUs (Intel Xeon 6975P-C), summing to 5.5 min.", "r²SCAN single point, 6 runs: from 58 s (8 atoms, 1,584 k-points) to 4.0 min (24 atoms, 90 k-points, cell with vacuum) on 4 vCPUs, summing to 13 min.", "r²SCAN relaxation in a fixed cell, 2 runs (cell with vacuum): 28 s (32 atoms, 25 k-points, 4 steps) and 2.2 min (64 atoms, 15 k-points, 5 steps) on 16 vCPUs (AMD EPYC).", "r²SCAN single point, 3 runs: from 30 s (32 atoms, 64 k-points, cell with vacuum) to 2.8 min (64 atoms, 40 k-points, cell with vacuum) on 16 vCPUs (AMD EPYC), summing to 4.2 min.", "r²SCAN single point (8 atoms, 1,408 k-points): 31 s on 4 vCPUs (AMD EPYC).", "Together these used 4.4 vCPU-hours.", "These runs were for 5 cuts of its faces together."]}}